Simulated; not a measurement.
{"formula": "RhPt8Al2", "space_group": "C2/m", "property": "electric field gradients and quadrupole couplings", "method": {"name": "r²SCAN", "program": "dft", "known_error": "In our tests on 74 crystals, 83 quadrupole couplings of various elements lay typically 10% from the measured ones, and within 25% four times in five, though small ones can be far off."}, "notes": ["Spin–orbit coupling is left out, which can move the gradients at and beside Pt. In our tests it moved some heavy elements' by next to nothing, and Bi's in Bi₂Se₃ by over half."], "caution": "Some of these results are doubtful; see the notes after them.", "structure": {"cell": {"a": 13.954, "b": 3.929, "c": 6.234, "beta": 107.51}, "sites": [["Rh", "2a", 0, 0, 0], ["Pt", "4i", 0.0995, 0, 0.4602], ["Pt", "4i", 0.1782, 0, 0.9241], ["Pt", "4i", 0.35, 0, 0.7852], ["Pt", "4i", 0.4537, 0, 0.2698], ["Al", "4i", 0.2783, 0, 0.3477]], "relaxed_in": "r²SCAN", "starting_structure": "a calculated one from the Alexandria database"}, "values": {"sites": null}, "ground_state": {"method": "r²SCAN", "program": "dft", "energy_above_hull_meV_per_atom": 58, "magnetic_order": "none"}, "notes_on_the_results": {"notes": ["The gradients are for atoms at rest. Vzz is the tensor's principal value of largest size, in 10²¹ V/m², and η its asymmetry. A site's number counts its element's sites in the structure's order. None is given as a value, since a gradient at Pt didn't settle.", "At Pt1, Vzz = +9.19 at 49° to its shortest bond (to Al) and η = 0.03.", "The gradient at Pt2 didn't settle, since its Vzz of about +0.22 changes by 0.12 on a coarser mesh of k-points.", "At Pt3, Vzz = +10.6 at 39° to its shortest bond (to Al) and η = 0.59.", "At Pt4, Vzz = −2.30 along b and η = 0.80.", "By Löwdin's projections, Pt1's d orbitals hold 9.02 electrons, and dxy + dx²−y² − (dxz + dyz)/2 − dz² is −0.08, with z along the axis of Vzz; Pt3's d orbitals hold 9.02 electrons, and dxy + dx²−y² − (dxz + dyz)/2 − dz² is −0.04, with z along the axis of Vzz; Pt4's d orbitals hold 8.97 electrons, and dxy + dx²−y² − (dxz + dyz)/2 − dz² is +0.02, with z along the axis of Vzz. These counts move charge from anions to cations, so they compare only between sites with like neighbours, and to about 0.03 electron. A positive imbalance makes Vzz more positive, but uneven p orbitals, which aren't counted, often outweigh it.", "Vzz at other sites: Rh +2.16, Al −1.25.", "At another element's site that isn't called unsure, a coarser mesh of k-points may change the gradient by up to a quarter, or by 0.04 × 10²¹ V/m² where it is small."]}, "run_times": {"this_property": ["r²SCAN single point with electric field gradients, 2 runs (11 atoms, 800 eV cutoff): 41 s (1,250 k-points) and 46 s (600 k-points) on 16 vCPUs.", "r²SCAN single point (11 atoms, 600 k-points): 13 s on 16 vCPUs (AMD EPYC).", "Together these used 27 vCPU-minutes."]}}